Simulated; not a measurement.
{"formula": "KMgNpCl6", "space_group": "P-31c", "property": "relaxed structure and formation energy", "method": {"name": "r²SCAN+rVV10", "program": "dft", "known_error": "On compounds of Pa to Cm in our tests, with or without rVV10, it missed over 50 measured formation enthalpies by 0.07 to 0.08 eV per atom and 147 volumes by 2.2% on average."}, "notes": ["A learned potential took the relaxation's first steps, and DFT finished it. No distortion of lower symmetry was looked for, except any that an order of spins or orbitals brings, so the crystal may be unstable against one.", "The values with spin–orbit coupling rest on a further run, with no atom moved and the spins started along c. All the others leave it out. With Pa to Cm we haven't tested the coupling's effect on the formation energy against measurement, and it can differ much between functionals and between programs.", "The hull is built from a list of measured and predicted phases of these elements, in the same method. Most of those were relaxed by a learned potential and then loosely by DFT, which in a few left the potential's cell as it was.", "In our tests the cohesive energies of Th to Cm missed by up to 1 eV per atom.", "The formation energy is relative to bcc K, hcp Mg, α-Np and Cl₂ molecules.", "Our list of phases has no other structure of this formula, so none was compared.", "A partly filled 5f shell has several states in r²SCAN, and a calculation can end in one that is up to 0.1 eV per atom above the lowest, with another gap and another ranking of the magnetic orders.", "The moments on neptunium are the spins alone, without the orbital moment, which opposes the spin and is usually as large or larger. The real moments on neptunium, and their order, may be quite different, or they may vanish.", "Neptunium has no stable isotope, so this crystal is radioactive.", "With spin–orbit coupling a gap in r²SCAN+rVV10 is usually too narrow, so it needn't be nearer the real one than the gap without.", "r²SCAN+rVV10 can choose the wrong magnetic order, or give one to a crystal that really has none."], "caution": "Some of these results are doubtful; see the notes after them.", "structure": {"cell": {"a": 6.902, "c": 12.786}, "sites": [["K", "2b", 0, 0, 0], ["Mg", "2c", "1/3", "2/3", 0.25], ["Np", "2d", "2/3", "1/3", 0.25], ["Cl", "12i", 0.0269, 0.3807, 0.1369]], "relaxed_in": "r²SCAN+rVV10", "before_relaxation": {"source": "a calculated one from the Alexandria database", "space_group": "P-31c", "cell": {"a": 6.928, "c": 13.648}, "sites": [["K", "2b", 0, 0, 0], ["Mg", "2c", "1/3", "2/3", 0.25], ["Np", "2d", "2/3", "1/3", 0.25], ["Cl", "12i", 0.0227, 0.3809, 0.1424]]}}, "values": {"formation_energy_eV_per_atom": -2.328, "energy_above_hull_meV_per_atom": 71, "cohesive_energy_eV_per_atom": 4.05, "band_gap_eV": 2.0, "gap_is_direct": false, "least_direct_gap_eV": 2.02, "density_g_per_cm3": 3.23, "volume_Å3_per_atom": 29.31, "magnetic_order": "ferromagnetic", "kind_of_order_is_decided_in_this_method": false, "net_moment_μB_per_formula_unit": 4.0, "formation_energy_with_spin_orbit_eV_per_atom": -2.301, "band_gap_with_spin_orbit_eV": 1.82, "dimensions_of_bonding": 3, "is_polar": false, "nearest_neighbours_Å": {"Mg–Cl": 2.51, "Np–Cl": 2.75, "K–Cl": 3.08}, "neighbours": {"K": "6 Cl at 3.08 Å [KCl₆ octahedron]", "Mg": "6 Cl at 2.51 Å [MgCl₆ octahedron, angles 86 to 94°]", "Np": "6 Cl at 2.75 Å [NpCl₆ octahedron, angles 77 to 95°]", "Cl": "1 Mg at 2.51 Å, 1 Np at 2.75 Å and 1 K at 3.08 Å"}, "shortest_distances_of_other_pairs_Å": {"Mg–Np": 3.98}, "lowest_mixture_of_other_formulas": [{"formula": "KMgCl3", "space_group": "Pnma", "share_of_atoms": 0.556, "formation_energy_eV_per_atom": -2.292, "structure_is_from": "Alexandria"}, {"formula": "NpCl3", "space_group": "P6_3/m", "share_of_atoms": 0.444, "formation_energy_eV_per_atom": -2.533, "structure_is_from": "the Materials Project"}], "energy_above_that_mixture_meV_per_atom": 71}, "notes_on_the_results": {"notes": ["The lowest orders that were compared lie within 1 meV per magnetic atom of each other, so in this method the crystal would order only below about 10 K, if at all, unless other pairs of spins couple more strongly.", "Through its 6 Cl, Mg shares edges with 3 Np. Through its 6 Cl, Np shares edges with 3 Mg. That count leaves out K.", "The magnetic order is undecided, since the lowest states are too close to rank with confidence.", "The band gap is indirect, from Γ to H. Both edges of the gap belong to the majority spin. The least direct gap within one spin lies at a point near k = (0.61, −0.28, 0.42). r²SCAN puts the filled 5f levels of neptunium too high and the empty ones too low, so the real gap may be much wider than r²SCAN's, as it was by 1.5 to 2 eV in our tests of three dioxides. Here k is in the reciprocal axes of the conventional cell."]}, "run_times": {"relaxation_and_ground_state": ["The learned potential PET-OMat, first guess at the structure, which DFT may not use (18 atoms): 8 s on 4 vCPUs (AMD EPYC).", "r²SCAN+rVV10 single point, 3 runs (18 atoms, 32 k-points, spin-polarised): from 72 s (light settings) to 2.6 min on 4 vCPUs (Intel Xeon), summing to 5.8 min.", "r²SCAN+rVV10 single point, 6 runs (spin-polarised): from 36 s (36 atoms, 16 k-points, light settings) to 62 s (18 atoms, 75 k-points) on 16 vCPUs, summing to 4.7 min.", "r²SCAN+rVV10 relaxation (18 atoms, 32 k-points, spin-polarised, 8 steps): 89 s on 16 vCPUs (AMD EPYC).", "r²SCAN+rVV10 single point with band energies, 3 runs (18 atoms, spin-polarised): from 45 s (18 k-points, bands at 14 k-points) to 63 s (75 k-points, bands at 11 k-points) on 16 vCPUs, summing to 2.6 min.", "r²SCAN+rVV10+SOC single point with band energies, 2 runs (18 atoms, 18 k-points): 3.1 min (bands at 14 k-points) and 15 min (with a search for the band edges over many further k-points) on 16 vCPUs (Intel Xeon).", "Together these used 7.7 vCPU-hours."]}}